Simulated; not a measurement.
{"formula": "Y6Pd5Pt", "space_group": "Cmmm", "property": "Bader charges", "method": {"name": "r²SCAN, with Bader's analysis of the density", "program": "our DFT code", "known_error": "In our tests on over 100 crystals, our DFT code's and VASP's mean charges of an element differed by 0.01 e in the median, and by about 0.3 e at most, in perchlorates, where our DFT code's match a calculation with all the electrons."}, "notes": ["Sites are numbered by element in the order of the structure's list, and are given only where an element's atoms differ by 0.05 e or more.", "A Bader charge is not an oxidation state: in a salt it's usually smaller, and in an alloy it also counts how the atoms share the space.", "Our own script averages the atoms' charges, and gives any maximum of the density on a bond between two like atoms of a non-metal or metalloid to those atoms.", "Electrons between the atoms, as in an electride, count as an atom's unless the density has a maximum there.", "The values leave out spin–orbit coupling."], "values": {"mean_charges_e": {"Y": 1.67, "Pd": -1.6, "Pt": -2.03}, "charges_of_unlike_sites_e": {"Pd1": -1.56, "Pd2": -1.65, "Pd3": -1.57}, "mean_basin_volumes_Å3": {"Y": 15.3, "Pd": 26.9, "Pt": 29.8}}, "structure": {"cell": {"a": 4.942, "b": 14.835, "c": 6.992}, "sites": [["Y", "4k", 0, 0, 0.2528], ["Y", "8n", 0, 0.3345, 0.2509], ["Pd", "2b", 0.5, 0, 0], ["Pd", "4i", 0, 0.1654, 0], ["Pd", "4j", 0, 0.1698, 0.5], ["Pt", "2c", 0.5, 0, 0.5]], "relaxed_in": "r²SCAN", "starting_structure": "a calculated one from the Alexandria database"}, "ground_state": {"method": "r²SCAN", "program": "our DFT code", "energy_above_hull_meV_per_atom": 39, "magnetic_order": "none"}, "run_times": {"this_property": ["Our DFT code, r²SCAN single point with Bader charges (12 atoms, 360 k-points): 14 s on 16 vCPUs (AMD EPYC)."]}}